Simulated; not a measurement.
{"formula": "Sr2Pt6BAs", "space_group": "I4mm", "property": "Bader charges", "method": {"name": "r²SCAN, with Bader's analysis of the density", "program": "our DFT code", "known_error": "In our tests on over 100 crystals, our DFT code's and VASP's mean charges of an element differed by 0.01 e in the median, and by about 0.3 e at most, in perchlorates, where our DFT code's match a calculation with all the electrons."}, "notes": ["Sites are numbered by element in the order of the structure's list, and are given only where an element's atoms differ by 0.05 e or more.", "A Bader charge is not an oxidation state: in a salt it's usually smaller, and in an alloy it also counts how the atoms share the space.", "Our own script averages the atoms' charges, and gives any maximum of the density on a bond between two like atoms of a non-metal or metalloid to those atoms.", "Electrons between the atoms, as in an electride, count as an atom's unless the density has a maximum there.", "The values leave out spin–orbit coupling."], "structure": {"cell": {"a": 5.854, "c": 10.629}, "sites": [["Sr", "4b", 0, 0.5, 0], ["Pt", "2a", 0, 0, 0.051], ["Pt", "2a", 0, 0, 0.5743], ["Pt", "8c", 0.238, 0.238, 0.7531], ["B", "2a", 0, 0, 0.8559], ["As", "2a", 0, 0, 0.3548]], "relaxed_in": "r²SCAN", "starting_structure": "a calculated one from the Alexandria database"}, "values": {"mean_charges_e": {"Sr": 1.43, "Pt": -0.57, "B": 0.39, "As": 0.19}, "charges_of_unlike_sites_e": {"Pt1": -0.88, "Pt2": -0.7, "Pt3": -0.47}, "mean_basin_volumes_Å3": {"Sr": 16.1, "Pt": 21.3, "B": 7.4, "As": 14.8}}, "ground_state": {"method": "r²SCAN", "program": "our DFT code", "energy_above_hull_meV_per_atom": 57, "magnetic_order": "none"}, "run_times": {"this_property": ["Our DFT code, r²SCAN single point with Bader charges (10 atoms, 600 k-points): 44 s on 4 vCPUs (AMD EPYC)."]}}